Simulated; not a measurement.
{"material": "amorphous Nb₀.₉Si₀.₁O₂.₄₅ on GaN", "family": "amorphous insulators on GaN and silicon carbide", "design": {"channel": "GaN", "host": "Nb", "guest": "Si", "share": 0.1, "nitrogen": 0}, "what": "one cell of amorphous Nb₀.₉Si₀.₁O₂.₄₅", "formula": "Nb26O71Si3", "method": "Quenched from the melt with the learned potential PET-MAD, which also gave the vibrations, and relaxed with its cell in r²SCAN (our DFT code). The gap with vibrations is from one snapshot, so its difference from the gap at rest is noisy. A gap is at Γ. It passes over one filled level for every 20 anions, and up to as many empty ones that are spread over fewer than ten atoms. The number of empty levels that are passed over is 0 in r²SCAN, 0 in HSE06, and in dielectric-dependent PBE0 0 at rest and 1 in the snapshot. So those four gaps may not all end on the same level. With no empty level passed over in each, and the same filled ones, the gaps would be 3.43, 4.45, 5.16 and 4.76 eV. Our DFT code is version 0.2.0, and VASP is version 6.6.1, in our patched build r10. PET-MAD gives forces in two ways, as the gradient of its energy and by a quicker direct prediction, which needn't agree with it. This cell was quenched with the gradient, and the glasses in the method's own check against measurements with the direct forces. The optical permittivity is from r²SCAN in VASP.", "check_against_measurements": {"summary": "Barriers for holes were compared with 18 photoemission values from three groups, mostly of simple oxides on GaN. A change of insulator within one group's values was 0.63 eV off, against 1.03 eV for predicting no change, but among the metal oxides alone it was hardly better than predicting no change. Barriers for electrons failed the same check (1.6 eV off, no better than no change), and oxynitrides, the interface's own dipole and the other properties are unchecked.", "properties": {"barrier for holes": {"bar": "missed, with an error in a change of 0.63 eV, where 0.5 was allowed and predicting no change gives 1.03", "least_change_taken_as_resolved": "0.65 eV"}}, "failed": {"barrier for electrons": "an error in a change of 1.63 eV, against a bar of 0.50 and 1.60 for predicting no change"}}, "known_limit": "Against 12 measured cases on GaN and SiC, ten of this method's conduction edges were within about 0.8 eV, as often high as low. MgO's was about 3 eV too low, and that of an oxide of Al and Ti 1.5 eV too high. So a change in the barrier for electrons between insulators was no better than predicting none.", "caveats": ["By our own rule, a cell is partly crystallised if its cations' strongest Bragg peak is over half a perfect crystal's. Glassy ones have 0.15 to 0.4 of it, and some lie between.", "The hybrid's gaps of these glasses can miss those of real films by about 2 eV either way. Silica's is 9.9 eV against a measured 8.9 (Afanas'ev and Stesmans, 2000), and MgO's barriers on GaN are 2.3 eV for holes and 0.1 for electrons, against a measured 1.2 and 2.8 (Supardan and colleagues, 2019)."], "quench_ps": 14.4, "partly_crystallised": false, "density_g_cm3": 3.893, "optical_permittivity_zz": 4.087, "gap_ev": {"r2scan": 3.433, "hse06": 4.445, "dielectric_dependent_pbe0": 5.159, "dielectric_dependent_pbe0_with_vibrations": 4.775}, "cations": {"Nb": {"anions_around": 5.462, "median_bond_angstrom": 1.943}, "Si": {"anions_around": 4.0, "median_bond_angstrom": 1.631}}, "largest_force_left_ev_angstrom": 0.045, "structure_from_learned_potential": {"lattice_angstrom": [[11.63, 0.0, 0.0], [0.0, 11.63, 0.0], [0.0, 0.0, 11.63]], "sites_fractional": [["O", 0.6391, 0.6287, 0.1457], ["Nb", 0.9684, 0.0704, 0.652], ["Nb", 0.4135, 0.1713, 0.4679], ["O", 0.5813, 0.5215, 0.4809], ["Nb", 0.0975, 0.7792, 0.6545], ["O", 0.2433, 0.2069, 0.4603], ["O", 0.3346, 0.192, 0.9528], ["Nb", 0.7058, 0.6345, 0.4987], ["O", 0.0302, 0.383, 0.1065], ["O", 0.1132, 0.2025, 0.9753], ["Nb", 0.3049, 0.4855, 0.1437], ["O", 0.6004, 0.896, 0.2876], ["O", 0.9206, 0.4172, 0.6822], ["O", 0.0181, 0.5629, 0.3765], ["O", 0.1473, 0.7624, 0.8186], ["Nb", 0.5839, 0.3788, 0.9634], ["O", 0.9868, 0.7705, 0.2845], ["O", 0.3211, 0.7187, 0.982], ["Nb", 0.9623, 0.7218, 0.1305], ["O", 0.0947, 0.694, 0.0475], ["O", 0.6704, 0.7921, 0.4869], ["Nb", 0.5493, 0.4353, 0.6093], ["O", 0.3601, 0.0476, 0.5644], ["O", 0.2578, 0.8171, 0.62], ["O", 0.9338, 0.7577, 0.7318], ["O", 0.7021, 0.4313, 0.057], ["O", 0.5021, 0.819, 0.0677], ["O", 0.5902, 0.6517, 0.9025], ["O", 0.0759, 0.6108, 0.6583], ["Nb", 0.5506, 0.9041, 0.4582], ["O", 0.6107, 0.4105, 0.2743], ["O", 0.837, 0.61, 0.5822], ["O", 0.0064, 0.1195, 0.5001], ["O", 0.5267, 0.2551, 0.031], ["O", 0.8651, 0.9335, 0.858], ["O", 0.3176, 0.2566, 0.719], ["Si", 0.0541, 0.6965, 0.3829], ["O", 0.9309, 0.1014, 0.0314], ["Nb", 0.3409, 0.8901, 0.991], ["O", 0.0523, 0.1089, 0.2344], ["O", 0.2882, 0.8694, 0.172], ["O", 0.1796, 0.3535, 0.8352], ["O", 0.6903, 0.3009, 0.8609], ["Si", 0.6727, 0.6546, 0.7904], ["Nb", 0.8675, 0.9565, 0.0156], ["O", 0.5554, 0.061, 0.4597], ["O", 0.501, 0.8841, 0.6155], ["Nb", 0.9349, 0.5694, 0.7237], ["Nb", 0.0113, 0.4381, 0.2634], ["O", 0.4961, 0.2949, 0.5333], ["Nb", 0.0562, 0.381, 0.9467], ["O", 0.8555, 0.3968, 0.2753], ["O", 0.7158, 0.9842, 0.0705], ["Nb", 0.1137, 0.1546, 0.3847], ["O", 0.0142, 0.9178, 0.0884], ["O", 0.0642, 0.3071, 0.3457], ["Nb", 0.2287, 0.1792, 0.8384], ["O", 0.3965, 0.8865, 0.839], ["O", 0.8356, 0.1715, 0.6954], ["O", 0.2757, 0.5595, 0.807], ["O", 0.1905, 0.7196, 0.3528], ["O", 0.2642, 0.0399, 0.7627], ["Nb", 0.5757, 0.9602, 0.1452], ["Nb", 0.8087, 0.313, 0.7548], ["O", 0.497, 0.4097, 0.7947], ["O", 0.8392, 0.7899, 0.0563], ["Nb", 0.19, 0.6458, 0.9164], ["O", 0.4663, 0.4914, 0.0109], ["Nb", 0.5169, 0.6515, 0.0564], ["Nb", 0.7236, 0.4856, 0.2196], ["O", 0.032, 0.535, 0.875], ["Nb", 0.3551, 0.9304, 0.6797], ["Nb", 0.3989, 0.1781, 0.13], ["Nb", 0.0954, 0.0738, 0.0832], ["O", 0.037, 0.764, 0.5023], ["O", 0.4068, 0.8543, 0.3984], ["O", 0.1842, 0.4894, 0.2428], ["O", 0.6932, 0.3733, 0.6479], ["Nb", 0.2636, 0.861, 0.3233], ["O", 0.1866, 0.9905, 0.3726], ["O", 0.2063, 0.9768, 0.9838], ["Si", 0.8331, 0.8551, 0.7438], ["O", 0.8413, 0.9516, 0.6454], ["O", 0.433, 0.0138, 0.0503], ["O", 0.358, 0.3347, 0.1606], ["O", 0.5473, 0.1078, 0.1895], ["Nb", 0.3367, 0.4158, 0.7579], ["O", 0.6136, 0.6016, 0.6731], ["O", 0.3991, 0.614, 0.1759], ["O", 0.062, 0.9365, 0.6639], ["O", 0.9207, 0.3283, 0.8862], ["O", 0.7492, 0.6007, 0.3518], ["O", 0.3777, 0.4684, 0.6159], ["O", 0.251, 0.1202, 0.1506], ["O", 0.7131, 0.7875, 0.7619], ["O", 0.0628, 0.1459, 0.7499], ["O", 0.9169, 0.5757, 0.1623], ["O", 0.4046, 0.1771, 0.3142], ["O", 0.2126, 0.4921, 0.012], ["O", 0.7902, 0.5795, 0.8128]]}, "structure_after_r2scan": {"lattice_angstrom": [[11.418, -0.148, -0.348], [-0.148, 11.687, -0.095], [-0.348, -0.095, 11.633]], "sites_fractional": [["O", 0.6486, 0.6366, 0.139], ["Nb", 0.9567, 0.069, 0.6461], ["Nb", 0.4185, 0.1648, 0.4695], ["O", 0.5779, 0.5199, 0.4709], ["Nb", 0.0877, 0.7813, 0.6559], ["O", 0.2468, 0.2014, 0.4567], ["O", 0.3395, 0.188, 0.9534], ["Nb", 0.7048, 0.6317, 0.4823], ["O", 0.0345, 0.3784, 0.1074], ["O", 0.1173, 0.2089, 0.9717], ["Nb", 0.3137, 0.4836, 0.1497], ["O", 0.6011, 0.91, 0.3025], ["O", 0.9105, 0.4151, 0.6875], ["O", 0.0232, 0.5624, 0.3734], ["O", 0.1489, 0.7618, 0.8214], ["Nb", 0.5817, 0.3805, 0.96], ["O", 0.9837, 0.7678, 0.2768], ["O", 0.327, 0.717, 0.9846], ["Nb", 0.9669, 0.7173, 0.1194], ["O", 0.1055, 0.6933, 0.05], ["O", 0.6688, 0.7876, 0.4909], ["Nb", 0.5423, 0.4462, 0.607], ["O", 0.3658, 0.0499, 0.5725], ["O", 0.2516, 0.8222, 0.6246], ["O", 0.9262, 0.7585, 0.7298], ["O", 0.712, 0.4415, 0.0432], ["O", 0.507, 0.8243, 0.0752], ["O", 0.5839, 0.6573, 0.9017], ["O", 0.0653, 0.6133, 0.6602], ["Nb", 0.5566, 0.9085, 0.4767], ["O", 0.6129, 0.4205, 0.2554], ["O", 0.8261, 0.6004, 0.5827], ["O", 0.9994, 0.1136, 0.4967], ["O", 0.5311, 0.2613, 0.0378], ["O", 0.8595, 0.9378, 0.8517], ["O", 0.3157, 0.255, 0.7186], ["Si", 0.0526, 0.698, 0.3791], ["O", 0.9377, 0.0967, 0.0186], ["Nb", 0.341, 0.8873, 0.997], ["O", 0.05, 0.1096, 0.2298], ["O", 0.2866, 0.8682, 0.1737], ["O", 0.1802, 0.3534, 0.8311], ["O", 0.6807, 0.2932, 0.8584], ["Si", 0.665, 0.6562, 0.7922], ["Nb", 0.8684, 0.9506, 0.0124], ["O", 0.5668, 0.065, 0.4793], ["O", 0.506, 0.8887, 0.6285], ["Nb", 0.9278, 0.5667, 0.729], ["Nb", 0.0195, 0.4343, 0.2646], ["O", 0.4885, 0.2983, 0.529], ["Nb", 0.0643, 0.3711, 0.9508], ["O", 0.8584, 0.3972, 0.269], ["O", 0.7289, 0.9732, 0.088], ["Nb", 0.1081, 0.1496, 0.3844], ["O", 0.0174, 0.9167, 0.0925], ["O", 0.0653, 0.3053, 0.3486], ["Nb", 0.229, 0.1797, 0.8354], ["O", 0.3978, 0.8945, 0.8493], ["O", 0.8241, 0.1684, 0.6891], ["O", 0.2764, 0.5581, 0.8095], ["O", 0.1914, 0.7231, 0.357], ["O", 0.26, 0.0387, 0.7611], ["Nb", 0.5848, 0.9673, 0.159], ["Nb", 0.7989, 0.3064, 0.7564], ["O", 0.4934, 0.4126, 0.7954], ["O", 0.8471, 0.779, 0.0277], ["Nb", 0.1858, 0.6403, 0.9134], ["O", 0.4679, 0.4911, 0.0122], ["Nb", 0.5164, 0.6569, 0.0537], ["Nb", 0.7325, 0.4917, 0.2081], ["O", 0.0344, 0.5346, 0.8751], ["Nb", 0.3564, 0.9343, 0.6866], ["Nb", 0.4125, 0.181, 0.1369], ["Nb", 0.1019, 0.0733, 0.0819], ["O", 0.0307, 0.7619, 0.4991], ["O", 0.4083, 0.862, 0.4079], ["O", 0.1953, 0.4872, 0.2473], ["O", 0.6823, 0.3767, 0.6507], ["Nb", 0.2628, 0.8641, 0.3243], ["O", 0.1819, 0.9895, 0.3707], ["O", 0.2047, 0.9742, 0.9831], ["Si", 0.8251, 0.855, 0.739], ["O", 0.826, 0.9466, 0.6368], ["O", 0.433, 0.0148, 0.0694], ["O", 0.37, 0.3346, 0.1703], ["O", 0.5704, 0.1208, 0.1928], ["Nb", 0.3307, 0.4164, 0.7526], ["O", 0.5951, 0.5984, 0.6774], ["O", 0.4083, 0.6151, 0.1786], ["O", 0.0499, 0.9362, 0.6657], ["O", 0.9179, 0.328, 0.8862], ["O", 0.7608, 0.6077, 0.3421], ["O", 0.3674, 0.4659, 0.6101], ["O", 0.2525, 0.1271, 0.1469], ["O", 0.7039, 0.7865, 0.7591], ["O", 0.0568, 0.1454, 0.7478], ["O", 0.9236, 0.5715, 0.1522], ["O", 0.4097, 0.1539, 0.3127], ["O", 0.2144, 0.487, 0.015], ["O", 0.7845, 0.583, 0.8147]]}, "run_times": ["r²SCAN and HSE06 on the channel's crystal in our DFT code (4 atoms): 11 s on 16 vCPUs (Intel Xeon).", "melt and quench of the insulator on the channel with PET-MAD, 10 runs (284 atoms): 726 to 4,429 s each on 16 vCPUs (AMD EPYC, Intel Xeon).", "r²SCAN relaxation of the stack in our DFT code, 10 runs (374 atoms): 495 to 721 s each on 16 vCPUs (AMD EPYC).", "melt, quench and vibrations of the glass with PET-MAD, on its energy's gradient, 6 runs (100 atoms): 3,051 to 4,441 s each on 4 vCPUs (AMD EPYC).", "r²SCAN relaxation of the glass in our DFT code, 6 runs (100 atoms): 142 to 610 s each on 16 vCPUs (AMD EPYC, Intel Xeon).", "levels of the glass in our DFT code, once with HSE06 and twice with dielectric-dependent PBE0, 6 runs (100 atoms): 265 to 625 s each on 16 vCPUs (AMD EPYC, Intel Xeon)."]}